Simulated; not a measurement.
{"formula": "Ni5S8", "space_group": "F-43m", "property": "electric field gradients and quadrupole couplings", "method": {"name": "r²SCAN", "program": "our DFT code", "known_error": "In our tests on 74 crystals, 83 quadrupole couplings of various elements lay typically 10% from the measured ones, and within 25% four times in five, though small ones can be far off."}, "notes": ["The gradients are for atoms at rest. Vzz is the tensor's principal value of largest size. A coupling is the size of eQVzz/h, for the isotope's tabulated quadrupole moment Q (Stone, IAEA, INDC(NDS)-0833, 2021). A site's number counts its element's sites in the structure's order."], "caution": "Some of these results are doubtful; see the notes after them.", "values": {"sites": {"Ni1": {"Vzz_1e21_V_per_m2": 0.0}, "Ni2": {"Vzz_1e21_V_per_m2": -2.3, "asymmetry": 0.0, "isotope": "61Ni", "quadrupole_coupling_size_MHz": 8.99, "highest_NQR_line_MHz": 4.5}, "S1": {"Vzz_1e21_V_per_m2": -0.38, "asymmetry": 0.0, "Vzz_axis": "along ⟨111⟩ (towards a neighbouring Ni)", "isotope": "33S", "quadrupole_coupling_size_MHz": 0.644, "highest_NQR_line_MHz": 0.322}, "S2": {"Vzz_1e21_V_per_m2": -1.76, "asymmetry": 0.0, "Vzz_axis": "along ⟨111⟩", "isotope": "33S", "quadrupole_coupling_size_MHz": 2.96, "highest_NQR_line_MHz": 1.48}}}, "structure": {"cell": {"a": 9.382}, "sites": [["Ni", "4a", 0, 0, 0], ["Ni", "16e", 0.3771, 0.3771, 0.3771], ["S", "16e", 0.1338, 0.1338, 0.1338], ["S", "16e", 0.6151, 0.6151, 0.6151]], "relaxed_in": "r²SCAN", "starting_structure": "a calculated one from the Alexandria database"}, "ground_state": {"method": "r²SCAN", "program": "our DFT code", "energy_above_hull_meV_per_atom": 59, "magnetic_order": "none"}, "notes_on_the_results": {"notes": ["By Löwdin's projections, S1's p orbital along the axis of Vzz holds 1.53 electrons, and the two across it 1.51 each on average; S2's p orbital along the axis of Vzz holds 1.51 electrons, and the two across it 1.46 each on average. These counts move charge from anions to cations, so they compare only between sites with like neighbours, and to about 0.03 electron. In our tests an imbalance of under 0.2 electron followed the gradient poorly.", "The gradient at Ni2 is less sure than the known error says. In our repeats of gradients over 0.3 × 10²¹ V/m² that passed our other checks, our DFT code's and VASP's sizes differed by over a quarter at 17 of 48 sites of Ni and 12 of 44 of Ir, against 4% of all others.", "At Ni2, a coarser mesh of k-points may change the gradient by up to a quarter, or by 0.04 × 10²¹ V/m² where it is small."]}, "run_times": {"this_property": ["Our DFT code, r²SCAN single point with electric field gradients, 2 runs (13 atoms): 16 s (432 k-points) and 27 s (1,024 k-points) on 4 vCPUs (AMD EPYC).", "Our DFT code, r²SCAN single point (13 atoms, 432 k-points): 16 s on 4 vCPUs (AMD EPYC).", "Together these used 3.9 vCPU-minutes."]}}